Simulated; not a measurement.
{"formula": "Cs2SnBr6", "space_group": "Fm-3m", "property": "an insulator's quasiparticle gap, as photoemission measures it", "method": {"name": "a repeat of G₀W₀, starting from the crystal as relaxed in r²SCAN+rVV10", "program": "VASP 6.6.1", "settings": {"start": "r²SCAN"}, "as_run": ["G₀W₀ was repeated only on a coarser k-mesh and with the smaller bases, with no estimate of the repeat's own error. The corrections for finer meshes and for the largest basis are our DFT code's in both results, and are unchecked."], "by_quantity": ["band gap, least direct gap: G₀W₀ from r²SCAN"], "the_first_calculation_in_general": "One step of many-body perturbation theory corrects a starting functional's band edges for screened exchange and correlation. Excitons, phonons and spin–orbit coupling, which usually lower absorption edges, are left out. Started from r²SCAN it averaged 0.1 eV above 24 simple solids' measured gaps, and started from HSE06 0.3, scattering by 0.2. From r²SCAN, shallow filled d levels left gaps too narrow, by 1.4 eV in CuCl and 0.5 in ZnO, probably partly because our basis is incomplete. Our DFT code calculates the quasiparticle levels. Our own scripts extrapolate them in plane waves and k-points, interpolate the corrections onto the crystal's denser bands, and for heavy atoms may estimate spin–orbit coupling from its effect in r²SCAN."}, "caution": "Some of these results are doubtful; see the notes after them.", "values": {"band_gap_by_G₀W₀_from_r²SCAN_in_eV": 3.65, "least_direct_gap_by_G₀W₀_from_r²SCAN_in_eV": 3.66, "excess_of_the_least_direct_gap_over_the_band_gap_by_G₀W₀_from_r²SCAN_in_eV": 0.02}, "structure": {"cell": {"a": 10.778}, "sites": [["Cs", "8c", 0.25, 0.25, 0.25], ["Sn", "4a", 0, 0, 0], ["Br", "24e", 0.2434, 0, 0]], "relaxed_in": "r²SCAN+rVV10", "starting_structure": "a calculated one from the Materials Project"}, "notes_on_the_results": {"notes": ["VASP repeated G₀W₀ from r²SCAN on the ground state's structure, with its own PAW files, on 8 k-points. A band edge lies off that mesh, so the two codes are taken to differ there as they do on it. VASP also repeated the runs that extrapolate the basis, up to a cutoff of 165 eV in the screening, on a coarse mesh. The corrections for finer meshes and higher cutoffs are our DFT code's.", "Band gap by G₀W₀: 3.65 eV with VASP's runs in place of those of our DFT code, against 3.58 from our DFT code alone. The least direct gap is 3.66 eV, against 3.59.", "G₀W₀ was repeated only on a coarser k-mesh and with the smaller bases, with no estimate of the repeat's own error. The corrections for finer meshes and for the largest basis are our DFT code's in both results, and are unchecked."]}, "run_times": {"this_calculation": ["VASP, G₀W₀@r²SCAN quasiparticle energies with their ground state, 3 runs (9 atoms): from 3.9 min (1 k-point, 864 bands, 105 eV screening cutoff) to 25 min (2×2×2 k-mesh, 800 bands, 100 eV screening cutoff) on 16 vCPUs, summing to 33 min.", "VASP, G₀W₀@r²SCAN quasiparticle energies with their ground state (9 atoms, 1 k-point, 1,620 bands, 165 eV screening cutoff): 5.9 min on 60 vCPUs (AMD EPYC).", "Together these used 15 vCPU-hours."]}}